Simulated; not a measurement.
{"formula": "La4Cu3Ag", "space_group": "Pmm2", "property": "electric field gradients and quadrupole couplings", "method": {"name": "r²SCAN", "program": "dft", "known_error": "In our tests on 74 crystals, none a known magnet or with a U, 83 quadrupole couplings lay typically 10% from the measured ones, but small ones can be far off, and in four salts with nearly degenerate d orbitals Fe's Mössbauer splittings were mostly 1.6 to 3 times too large."}, "notes": ["The gradients are for atoms at rest. Vzz is the tensor's principal value of largest size. A coupling is the size of eQVzz/h, for the isotope's tabulated quadrupole moment Q (Stone, IAEA, INDC(NDS)-0833, 2021). A site's number counts its element's sites in the structure's order.", "The gradients are those of the magnetic state, whose order, uneven filling of the orbitals or slight distortion can give a site a gradient or an asymmetry that the structure's symmetry forbids. Where it makes a site's atoms differ, the largest is given. An NQR line leaves out the hyperfine field of that order, which would split it."], "caution": "Some of these results are doubtful; see the notes after them.", "values": {"sites": {"La1": {"Vzz_1e21_V_per_m2": 5.66, "asymmetry": 0.68, "isotope": "139La", "quadrupole_coupling_size_MHz": 28.2, "highest_NQR_line_MHz": 5.75}, "La2": {"Vzz_1e21_V_per_m2": 5.22, "asymmetry": 0.49, "isotope": "139La", "quadrupole_coupling_size_MHz": 26.0, "highest_NQR_line_MHz": 5.43}, "La3": {"Vzz_1e21_V_per_m2": 7.65, "asymmetry": 0.39, "isotope": "139La", "quadrupole_coupling_size_MHz": 38.1, "highest_NQR_line_MHz": 8.04}, "La4": {"Vzz_1e21_V_per_m2": 7.05, "asymmetry": 0.37, "isotope": "139La", "quadrupole_coupling_size_MHz": 35.1, "highest_NQR_line_MHz": 7.41}, "Cu1": {"Vzz_1e21_V_per_m2": -5.16, "asymmetry": 0.34, "Vzz_axis": "along b", "isotope": "63Cu", "quadrupole_coupling_size_MHz": 27.4, "highest_NQR_line_MHz": 14.0}, "Cu2": {"Vzz_1e21_V_per_m2": -5.71, "asymmetry": 0.02, "Vzz_axis": "along b", "isotope": "63Cu", "quadrupole_coupling_size_MHz": 30.4, "highest_NQR_line_MHz": 15.2}, "Cu3": {"Vzz_1e21_V_per_m2": -4.08, "asymmetry": 0.09, "Vzz_axis": "along b", "isotope": "63Cu", "quadrupole_coupling_size_MHz": 21.7, "highest_NQR_line_MHz": 10.9}, "Ag": {"Vzz_1e21_V_per_m2": -8.88, "asymmetry": 0.61}}}, "structure": {"cell": {"a": 4.089, "b": 4.69, "c": 10.827}, "sites": [["La", "1a", 0, 0, 0], ["La", "1b", 0, 0.5, 0.2961], ["La", "1c", 0.5, 0, 0.503], ["La", "1d", 0.5, 0.5, 0.7758], ["Cu", "1a", 0, 0, 0.7029], ["Cu", "1b", 0, 0.5, 0.5807], ["Cu", "1c", 0.5, 0, 0.2141], ["Ag", "1d", 0.5, 0.5, 0.078]], "relaxed_in": "r²SCAN", "starting_structure": "a calculated one from the Alexandria database"}, "ground_state": {"method": "r²SCAN", "program": "dft", "energy_above_hull_meV_per_atom": 24, "magnetic_order": "ferromagnetic", "kind_of_order_is_decided_in_this_method": false}, "notes_on_the_results": {"notes": ["By Löwdin's projections, Cu1's d orbitals hold 9.70 electrons, and dxy + dx²−y² − (dxz + dyz)/2 − dz² is −0.01, with z along the axis of Vzz; Cu2's d orbitals hold 9.69 electrons, and dxy + dx²−y² − (dxz + dyz)/2 − dz² is −0.01, with z along the axis of Vzz; Cu3's d orbitals hold 9.71 electrons, and dxy + dx²−y² − (dxz + dyz)/2 − dz² is −0.01, with z along the axis of Vzz. These counts move charge from anions to cations, so they compare only between sites with like neighbours, and to about 0.03 electron. A positive imbalance makes Vzz more positive, but uneven p orbitals, which aren't counted, often outweigh it.", "At La1, La2, La3, La4 and Ag, a coarser mesh of k-points may change the gradient by up to a quarter, or by 0.04 × 10²¹ V/m² where it is small.", "The remaining notes are on the crystal's structure and ground state.", "The magnetic order is undecided, since the lowest states are too close to rank with confidence. DFT often gives a metal weak moments that the real one lacks, so this one's may not be real."]}, "run_times": {"this_property": ["r²SCAN single point with electric field gradients, 2 runs (8 atoms, spin-polarised): 2.6 min (880 k-points) and 5.3 min (1,920 k-points) on 16 vCPUs (AMD EPYC).", "r²SCAN single point (8 atoms, 432 k-points, spin-polarised): 1.8 min on 16 vCPUs (AMD EPYC).", "Together these used 2.6 vCPU-hours."]}}